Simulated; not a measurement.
{"formula": "TaRhAu2", "space_group": "I-4m2", "property": "Mössbauer parameters", "of": {"nucleus": "197Au"}, "method": {"name": "r²SCAN", "program": "dft", "known_error": "Those of linear gold(I) were 11 to 38% too small, and those of square-planar gold(III) up to 1.9 mm/s off, most of all where the measured one is near zero."}, "notes": ["Spin–orbit coupling is left out, which can move the gradients at and beside Ta and Au. In our tests it moved some heavy elements' by next to nothing, and Bi's in Bi₂Se₃ by over half.", "The line was fitted to shifts from −1.47 to +2.45 mm/s, so one outside that range may be further off."], "structure": {"cell": {"a": 3.991, "c": 8.094}, "sites": [["Ta", "2a", 0, 0, 0], ["Rh", "2c", 0, 0.5, 0.25], ["Au", "2b", 0, 0, 0.5], ["Au", "2d", 0, 0.5, 0.75]], "relaxed_in": "r²SCAN", "starting_structure": "a calculated one from the Alexandria database"}, "values": {"sites": {"Au1": {"isomer_shift_mm_per_s": null, "quadrupole_splitting_mm_per_s": 0.14, "Vzz_1e21_V_per_m2": 1.35, "asymmetry": 0, "Vzz_axis": "along c"}, "Au2": {"isomer_shift_mm_per_s": null, "quadrupole_splitting_mm_per_s": -0.25, "Vzz_1e21_V_per_m2": -2.32, "asymmetry": 0, "Vzz_axis": "along c"}}}, "ground_state": {"method": "r²SCAN", "program": "dft", "energy_above_hull_meV_per_atom": 78, "magnetic_order": "none"}, "notes_on_the_results": {"notes": ["The parameters are for atoms at rest. Velocities are for the γ ray of 77.3 keV. The splitting has the sign of eQVzz, for the ground level's tabulated quadrupole moment Q of +547 mb (Stone, IAEA, INDC(NDS)-0833, 2021). A site's number counts its element's sites in the structure's order.", "At Au1 the isomer shift comes out as +2.77 mm/s.", "At Au2 the isomer shift comes out as +2.71 mm/s.", "By Löwdin's projections in the DFT code, Au1's d orbitals hold 9.56 electrons, and dxy + dx²−y² − (dxz + dyz)/2 − dz² is −0.07, with z along the axis of Vzz; Au2's d orbitals hold 9.52 electrons, and dxy + dx²−y² − (dxz + dyz)/2 − dz² is +0.01, with z along the axis of Vzz. These counts move charge from anions to cations, so they compare only between sites with like neighbours, and to about 0.03 electron. A positive imbalance makes Vzz more positive, but uneven p orbitals, which aren't counted, often outweigh it.", "The isomer shift is against a source in Pt, from the density at the nucleus by a straight line that is fitted to the measured shifts of 12 sites. It misses those by nearly a fifth of their range, so the shift isn't given as a value."]}, "run_times": {"this_property": ["r²SCAN single point with electric field gradients (4 atoms, 16,000 k-points): 2.7 min on 4 vCPUs (Intel Xeon).", "r²SCAN single point with electric field gradients on a coarser k-mesh as a check (4 atoms, 6,615 k-points): 71 s on 4 vCPUs (Intel Xeon).", "r²SCAN single point (4 atoms, 3,200 k-points): 38 s on 4 vCPUs (Intel Xeon).", "Together these used 18 vCPU-minutes."]}}